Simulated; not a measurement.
{"formula": "K3SrPu2O9", "space_group": "Cm", "property": "refractive index and optical absorption", "method": {"name": "r²SCAN by independent particles, moved to HSE06's gap, without excitons, local fields, phonons or spin–orbit coupling", "program": "dft", "known_error": "We have no test on magnets, and in our tests on 54 other crystals with direct gaps over 1.2 eV, it missed the refractive index measured below the gap by 3% on average."}, "notes": ["Spin–orbit coupling, which is left out, splits a partly filled f shell, and may change the gap and this spectrum markedly.", "The onsets share the error of HSE06's gap. We have no test on such magnets, and in our tests on four magnetic dioxides of actinides HSE06 missed the measured gap by 0.3 eV on average.", "The remaining notes are on the crystal's structure and ground state.", "A partly filled 5f shell has several states in r²SCAN, and a calculation can end in one that is up to 0.1 eV per atom above the lowest, with another gap and another ranking of the magnetic orders. An order of the 5f electrons can distort a crystal far more here than it really does: in our tests it strained a cubic one by 3.5%.", "r²SCAN puts the filled 5f levels of plutonium too high and the empty ones too low, so the real gap may be much wider than r²SCAN's, as it was by 1.5 to 2 eV in our tests of three dioxides.", "With spin–orbit coupling a gap in r²SCAN is usually too narrow, so it needn't be nearer the real one than the gap without.", "r²SCAN can choose the wrong magnetic order, or give one to a crystal that really has none."], "caution": "Some of these results are doubtful; see the notes after them.", "values": {"refractive_index_at_long_wavelengths": 2.07, "electronic_permittivity": 4.27, "refractive_index_at_589_nm": 2.17, "refractive_index_at_589_nm_by_polarisation": {"at 32° from a": 2.12, "along b": 2.19, "at 32° from c": 2.2}, "birefringence_at_long_wavelengths": 0.061, "birefringence_at_589_nm": 0.08, "abbe_number": null, "onset_of_direct_absorption_at_1_per_μm_eV": 2.6, "onset_above_band_gap_eV": 0.18, "onset_of_direct_absorption_at_10_per_μm_eV": 3.03, "direct_absorption_at_589_nm_per_μm": 0, "efficiency_of_an_ideal_solar_cell_0.5_μm_thick_by_direct_absorption_percent": 8.9}, "structure": {"cell": {"a": 10.622, "b": 6.103, "c": 7.528, "beta": 90.05}, "sites": [["K", "2a", 0, 0, 0], ["K", "2a", 0.331, 0, 0.6551], ["K", "2a", 0.664, 0, 0.3221], ["Sr", "2a", 0.3327, 0, 0.1594], ["Pu", "2a", 0.0005, 0, 0.5003], ["Pu", "2a", 0.665, 0, 0.8155], ["O", "2a", 0.1636, 0, 0.3666], ["O", "2a", 0.5294, 0, 0.9819], ["O", "2a", 0.8049, 0, 0.643], ["O", "4b", 0.0692, 0.2507, 0.6715], ["O", "4b", 0.2511, 0.2734, 0.9542], ["O", "4b", 0.4346, 0.2735, 0.3451]], "relaxed_in": "r²SCAN", "starting_structure": "a calculated one from the Alexandria database"}, "ground_state": {"method": "r²SCAN", "program": "dft", "energy_above_hull_meV_per_atom": 40, "magnetic_order": "ferrimagnetic", "kind_of_order_is_decided_in_this_method": false}, "notes_on_the_results": {"notes": ["Every transition is moved up by 1.82 eV, which makes the least direct gap 2.59 eV, as in HSE06. The band gap in HSE06 is 2.42 eV, and without a phonon or the flip of a spin nothing is absorbed between the two.", "The transition across r²SCAN's least direct gap, at Γ, is forbidden or nearly so: its Kane energy 2|p|²/m is under 0.01 eV. No transition at that point up to 3.0 eV higher has a mean Kane energy of 1 eV.", "Some polarisation reaches 1 per μm at 2.59 eV, and at 2.67 eV all of them do, a spread of 0.08 eV. The first polarisation lies along b and the last at 39° from c, 90° apart.", "Up to 10 eV, the mean ε₂, smoothed by 0.1 eV, has peaks of 0.99 at 3.1 eV, 4.3 at 4.7 eV, 5.2 at 6.9 eV and 4.4 at 8.2 eV.", "The mean index rises by 0.1439 from 656 to 486 nm, for an Abbe number of 8.2, which doesn't count, since the crystal absorbs at or near those wavelengths.", "Sunlight (AM1.5G) offers 7.2 mA/cm² above the band gap of 2.42 eV, of which a film 500 nm thick on a mirror, with no reflection at its front, absorbs 4.6 by direct transitions. With only the radiative loss of a perfect absorber with that gap, a film's efficiency would be 8.9%. That is as uncertain as the absorption near the edge.", "The shift exceeds the gap that it corrects, so the strength of the absorption near the edge is uncertain. Where that absorption is strong, the index is uncertain too, even at long wavelengths. In a magnet one shift for all transitions is crude, and those within an ion's own shell, which colour many such crystals, are missing. With Pu, spin–orbit coupling could lower the edge by anything from almost nothing to about 1.2 eV, and no value from this spectrum is corrected for that. If p, d or f levels of Pu form a band edge, spin–orbit coupling mixes them, which can brighten a weak or forbidden transition, though not one that parity forbids, and can shrink the spread between polarisations. r²SCAN misplaces the f levels of Pu, so the transitions from or to them are unreliable.", "The remaining notes are on the crystal's structure and ground state.", "The crystal's relaxation began in space group P-3m1 with 15 atoms in the primitive cell, and didn't keep that symmetry.", "The ground state's moments on plutonium are the spins alone, without the orbital moments that spin–orbit coupling brings. The real moments on plutonium, and their order, may be quite different, or they may vanish.", "The magnetic order is undecided, since the lowest states are too close to rank with confidence."]}, "run_times": {"this_property": ["HSE06 single point with band energies, 2 runs (15 atoms, 36 k-points, bands at 4 k-points, spin-polarised): 5.0 to 7.2 min each on 16 vCPUs (Intel Xeon).", "PBEsol+U single point, 2 runs (15 atoms, 16 k-points, spin-polarised): 23 to 79 s each on 4 vCPUs (Intel Xeon).", "PBEsol+U search for the lowest filling of the orbitals (15 atoms, 16 k-points, spin-polarised, light settings): 4.9 min on 4 vCPUs (Intel Xeon).", "HSE06 single point (15 atoms, 36 k-points, spin-polarised): 2.7 min on 16 vCPUs (Intel Xeon).", "r²SCAN single point with independent-particle optics, 2 runs (15 atoms, 144 k-points, spin-polarised): 85 s (1 k-point for the optics, 50 empty bands) and 11 min (80 empty bands, k·p interpolation between the k-points) on 16 vCPUs (Intel Xeon).", "Together these used 7.8 vCPU-hours."]}}